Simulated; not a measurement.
{"formula": "SrAl2Ge2O8", "space_group": "C2/c", "property": "spin–orbit splittings at the band edges", "method": {"name": "r²SCAN with spin–orbit coupling", "program": "dft", "known_error": "In our tests on 11 semiconductors with no atom heavier than tellurium, r²SCAN's split-off energies were typically 5% under the measured ones (in Carrier and Wei, arXiv:cond-mat/0403409), while its gaps are usually too narrow, and its spin splittings have had only one test against measurement (Sakano et al., arXiv:1205.3005)."}, "notes": ["The bands, and so the gap, were made self-consistent with spin–orbit coupling, with no atom moved.", "The crystal has an inversion, which with time reversal keeps every level twofold, so no band's spins are split.", "Coordinates of k are in the reciprocal axes of the conventional cell.", "The remaining notes are on the crystal's structure and ground state.", "The gap in r²SCAN is typically 20 to 30% too narrow, by our tests."], "values": {"r²SCAN_gap_without_the_coupling_eV": 4.6, "r²SCAN_gap_with_the_coupling_eV": 4.6, "valence_top_at": "near k = (0.5, 0, 0.17)", "conduction_bottom_at": "Γ", "valence_spin_splitting_meV": 0, "valence_spin_splitting_coefficient_α_eV_Å": 0, "conduction_spin_splitting_meV": 0, "conduction_spin_splitting_coefficient_α_eV_Å": 0}, "structure": {"cell": {"a": 13.394, "b": 13.324, "c": 8.585, "beta": 100.21}, "sites": [["Sr", "8f", 0.1857, 0.25, 0.198], ["Al", "8f", 0.0798, 0.367, 0.5143], ["Al", "8f", 0.1363, 0.0759, 0.8885], ["Ge", "8f", 0.0798, 0.1345, 0.5119], ["Ge", "8f", 0.1384, 0.4239, 0.8914], ["O", "8f", 0.051, 0.1312, 0.9962], ["O", "8f", 0.0515, 0.3701, 0.9961], ["O", "8f", 0.1084, 0.2511, 0.4352], ["O", "8f", 0.1241, 0.0533, 0.3818], ["O", "8f", 0.1276, 0.4474, 0.3845], ["O", "8f", 0.1459, 0.1285, 0.7055], ["O", "8f", 0.1454, 0.3709, 0.7088], ["O", "8f", 0.2489, 0.1265, 0.9986]], "relaxed_in": "r²SCAN", "starting_structure": "a guess, made by putting other elements into another crystal's structure, and relaxing or resizing it with learned potentials"}, "ground_state": {"method": "r²SCAN", "program": "dft", "energy_above_hull_meV_per_atom": 12, "magnetic_order": "none"}, "notes_on_the_results": {"notes": ["Without the coupling, neither edge is a threefold level that lies clear of the other bands, so no split-off energy is given."]}, "run_times": {"this_property": ["r²SCAN+SOC single point with band energies (52 atoms, 18 k-points, with a search for the band edges over many further k-points): 51 s on 16 vCPUs (AMD EPYC)."]}}